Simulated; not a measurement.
{"formula": "Na2ScPuTe4", "space_group": "P2/m", "property": "relaxed structure and formation energy", "method": {"name": "r²SCAN+rVV10", "program": "dft", "known_error": "On compounds of Pa to Cm in our tests, with or without rVV10, it missed over 50 measured formation enthalpies by 0.07 to 0.08 eV per atom and 147 volumes by 2.2% on average."}, "notes": ["A learned potential took the relaxation's first steps, and DFT finished it. No distortion of lower symmetry was looked for, except any that an order of spins or orbitals brings, so the crystal may be unstable against one.", "The values with spin–orbit coupling rest on a further run, with no atom moved and the spins started along c. All the others leave it out. With Pa to Cm we haven't tested the coupling's effect on the formation energy against measurement, and it can differ much between functionals and between programs.", "The hull is built from a list of measured and predicted phases of these elements, in the same method. Most of those were relaxed by a learned potential and then loosely by DFT, which in a few left the potential's cell as it was.", "In our tests the cohesive energies of 22 transition metals missed by 0.4 eV per atom on average, and a compound carries its elements' errors in proportion.", "In our tests the cohesive energies of Th to Cm missed by up to 1 eV per atom.", "The density takes Pu's mass number as 244.", "A label such as Na1 counts that element's sites, in the structure's order.", "The formation energy is relative to bcc Na, hcp Sc (ferromagnetic in r²SCAN+rVV10, unlike the real metal; the moments lower that metal by about 40 meV per Sc atom), distorted δ-Pu (not its usual form, antiferromagnetic in r²SCAN+rVV10, unlike the real metal) and trigonal Te.", "Our list of phases has no other structure of this formula, so none was compared.", "A partly filled 5f shell has several states in r²SCAN, and a calculation can end in one that is up to 0.1 eV per atom above the lowest, with another gap and another ranking of the magnetic orders.", "The moments on plutonium are the spins alone, without the orbital moment, which opposes the spin and is usually as large or larger. The real moments on plutonium, and their order, may be quite different, or they may vanish. With five 5f electrons plutonium's real moment is about 1 μB at most, and with six it is zero, so a larger spin here doesn't mean a larger real moment.", "Plutonium has no stable isotope, so this crystal is radioactive.", "Its gap is called direct or indirect in the zone of the magnetic cell, which is twice as large as the crystal's primitive cell and folds its bands.", "With moments on an open 5f shell, the gap in r²SCAN+rVV10 was typically one to two thirds of HSE06's in our tests, both without spin–orbit coupling, which may narrow them.", "r²SCAN+rVV10 can choose the wrong magnetic order, or give one to a crystal that really has none."], "values": {"formation_energy_eV_per_atom": -1.374, "energy_above_hull_meV_per_atom": 13, "cohesive_energy_eV_per_atom": 3.9, "band_gap_eV": 0.63, "gap_is_direct": false, "least_direct_gap_eV": 0.8, "density_g_per_cm3": 5.75, "volume_Å3_per_atom": 30.51, "magnetic_order": "antiferromagnetic", "kind_of_order_is_decided_in_this_method": true, "net_moment_μB_per_formula_unit": 0.0, "formation_energy_with_spin_orbit_eV_per_atom": -1.357, "band_gap_with_spin_orbit_eV": 0.58, "dimensions_of_bonding": 3, "is_polar": false, "nearest_neighbours_Å": {"Sc–Te": 2.97, "Pu–Te": 3.11, "Na–Te": 3.15}, "neighbours": {"Na1": "6 Te at 3.15 Å [NaTe₆ octahedron, angles 83 to 97°]", "Na2": "6 Te (4 at 3.27 and 2 at 3.29 Å) [NaTe₆ octahedron, angles 83 to 97°]", "Sc": "6 Te (2 at 2.97 and 4 at 2.98 Å) [ScTe₆ octahedron, angles 86 to 94°]", "Pu": "6 Te (4 at 3.11 and 2 at 3.12 Å) [PuTe₆ octahedron, angles 85 to 95°]", "Te1": "2 Sc at 2.98 Å, 1 Pu at 3.12 Å and 3 Na (1 at 3.15 and 2 at 3.27 Å)", "Te2": "1 Sc at 2.97 Å, 2 Pu at 3.11 Å and 3 Na (2 at 3.15 and 1 at 3.29 Å)"}, "lowest_mixture_of_other_formulas": [{"formula": "NaPuTe2", "space_group": "R-3m", "share_of_atoms": 0.5, "formation_energy_eV_per_atom": -1.364, "structure_is_from": "Alexandria"}, {"formula": "NaScTe2", "space_group": "R-3m", "share_of_atoms": 0.5, "formation_energy_eV_per_atom": -1.409, "structure_is_by_analogy": true}], "energy_above_that_mixture_meV_per_atom": 13}, "structure": {"cell": {"a": 7.613, "b": 4.35, "c": 7.783, "beta": 108.73}, "sites": [["Na", "1a", 0, 0, 0], ["Na", "1e", 0.5, 0.5, 0], ["Sc", "1f", 0, 0.5, 0.5], ["Pu", "1g", 0.5, 0, 0.5], ["Te", "2m", 0.2278, 0, 0.7267], ["Te", "2n", 0.2393, 0.5, 0.2652]], "relaxed_in": "r²SCAN+rVV10", "before_relaxation": {"source": "a calculated one from the Alexandria database", "space_group": "P2/m", "cell": {"a": 7.582, "b": 4.371, "c": 7.919, "beta": 108.61}, "sites": [["Na", "1a", 0, 0, 0], ["Na", "1e", 0.5, 0.5, 0], ["Sc", "1f", 0, 0.5, 0.5], ["Pu", "1g", 0.5, 0, 0.5], ["Te", "2m", 0.2281, 0, 0.7236], ["Te", "2n", 0.243, 0.5, 0.27]]}}, "notes_on_the_results": {"notes": ["Through its 6 Te, Na1 shares edges with 6 Na, 4 Sc and 2 Pu, and corners with 6 Pu. Through its 6 Te, Na2 shares edges with 6 Na, 2 Sc and 4 Pu, and corners with 6 Sc. Through its 6 Te, Sc shares edges with 6 Na, 2 Sc and 4 Pu, and corners with 6 Na. Through its 6 Te, Pu shares edges with 6 Na, 4 Sc and 2 Pu, and corners with 6 Na.", "Spin–orbit coupling changes the gap by at most a third, and on average narrows the direct gaps by under a third of the least one, so the bands are taken not to be inverted by it."]}, "run_times": {"relaxation_and_ground_state": ["The learned potential PET-OMat, first guess at the structure, which DFT may not use (8 atoms): 9 s on 4 vCPUs (AMD EPYC).", "r²SCAN+rVV10 single point, 7 runs (8 atoms, spin-polarised): from 82 s (36 k-points) to 2.6 min (72 k-points, light settings) on 4 vCPUs (Intel Xeon), summing to 14 min.", "r²SCAN+rVV10 single point, 14 runs (spin-polarised): from 29 s (16 atoms, 24 k-points, light settings) to 7.1 min (16 atoms, 105 k-points) on 16 vCPUs (Intel Xeon), summing to 23 min.", "r²SCAN+rVV10 relaxation, 2 runs (spin-polarised): 2.9 min (16 atoms, 48 k-points, 5 steps) and 4.6 min (8 atoms, 80 k-points, 6 steps) on 16 vCPUs (Intel Xeon).", "r²SCAN+rVV10 single point with band energies, 3 runs (16 atoms, spin-polarised): from 84 s (30 k-points, bands at 13 k-points) to 11 min (105 k-points, bands at 24 k-points) on 16 vCPUs (Intel Xeon), summing to 19 min.", "r²SCAN+rVV10+SOC single point with band energies, 2 runs (16 atoms, 30 k-points): 13 min (bands at 13 k-points) and 47 min (with a search for the band edges over many further k-points) on 16 vCPUs (Intel Xeon).", "Together these used 30 vCPU-hours."]}}